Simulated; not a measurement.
{"formula": "CsAl(SeO4)2", "space_group": "C2/m", "property": "refractive index and optical absorption", "method": {"name": "r²SCAN by independent particles, moved to HSE06's gap, without excitons, local fields, phonons or spin–orbit coupling", "program": "dft", "known_error": "In our tests on 54 crystals with direct gaps over 1.2 eV, it missed the refractive index measured below the gap by 3% on average, while Abbe numbers were about a quarter too high, and absorption near the edge was often only half the measured."}, "notes": ["The remaining notes are on the crystal's structure and ground state.", "The gap in r²SCAN is typically 20 to 30% too narrow, by our tests."], "structure": {"cell": {"a": 8.281, "b": 5.298, "c": 8.78, "beta": 96.19}, "sites": [["Cs", "2a", 0, 0, 0], ["Al", "2c", 0, 0, 0.5], ["Se", "4i", 0.3744, 0, 0.675], ["O", "4i", 0.2265, 0, 0.5348], ["O", "4i", 0.3201, 0, 0.8462], ["O", "8j", 0.0097, 0.2494, 0.3439]], "relaxed_in": "r²SCAN", "starting_structure": "a calculated one from the Open Quantum Materials Database"}, "values": {"refractive_index_at_long_wavelengths": 1.64, "electronic_permittivity": 2.7, "refractive_index_at_589_nm": 1.66, "refractive_index_at_589_nm_by_polarisation": {"along b": 1.65, "at 6° from a": 1.65, "nearly perpendicular to the ab plane": 1.68}, "birefringence_at_long_wavelengths": 0.03, "birefringence_at_589_nm": 0.03, "abbe_number": 57, "onset_of_direct_absorption_at_1_per_μm_eV": 6.15, "onset_above_band_gap_eV": 0.54, "onset_of_direct_absorption_at_10_per_μm_eV": 6.98, "direct_absorption_at_589_nm_per_μm": 0, "efficiency_of_an_ideal_solar_cell_0.5_μm_thick_by_direct_absorption_percent": 0.0}, "ground_state": {"method": "r²SCAN", "program": "dft", "energy_above_hull_meV_per_atom": 0, "magnetic_order": "none"}, "notes_on_the_results": {"notes": ["Every transition is moved up by 1.32 eV, which makes the least direct gap 5.70 eV, as in HSE06. The band gap in HSE06 is 5.62 eV, and without phonons nothing is absorbed between the two.", "The transition across r²SCAN's least direct gap, at Γ, is forbidden or nearly so: its Kane energy 2|p|²/m is under 0.01 eV. The first transition at that point whose mean Kane energy is 1 eV or more lies 1.13 eV higher.", "Direct absorption that is under 1 per μm, but can still matter in a thick piece, begins at the least direct gap of 5.70 eV.", "Some polarisation reaches 1 per μm at 5.95 eV, and at 6.77 eV all of them do, a spread of 0.82 eV. The first polarisation lies along b and the last nearly perpendicular to the ab plane, 90° apart.", "Up to 13 eV, the mean ε₂, smoothed by 0.1 eV, has peaks of 2.0 at 7.7 eV, 3.2 at 10.3 eV and 3.1 at 12.5 eV.", "The onsets share the error of HSE06's gap. In our tests on crystals other than halides to which it gave 4 to 6 eV, HSE06 missed 14 measured band gaps by 0.4 eV on average, nearly always too narrow, and 28 edges of absorption by as much, either way."]}, "run_times": {"this_property": ["HSE06 single point with band energies (12 atoms, 30 k-points, bands at 4 k-points): 16 s on 16 vCPUs (Intel Xeon).", "r²SCAN single point with independent-particle optics (12 atoms, 96 k-points, 48-point k-mesh for the optics, 86 bands, k·p interpolation between the k-points): 24 s on 4 vCPUs (Intel Xeon).", "r²SCAN single point with independent-particle optics (12 atoms, 96 k-points, 1 k-point for the optics, 23 empty bands): 14 s on 4 vCPUs (Intel Xeon).", "Together these used 6.8 vCPU-minutes."]}}